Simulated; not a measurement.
{"formula": "La2Au3Sb", "space_group": "Pmm2", "property": "band gap", "method": {"name": "HSE06, without phonons or spin–orbit coupling, but for the values that name the coupling", "program": "dft", "known_error": "In our tests HSE06 closed several narrow gaps, of up to 0.3 eV, and an optical one of 0.75 eV. A zero can also be false where the real crystal has a lower symmetry."}, "values": {"band_gap_eV": 0.0, "band_gap_with_spin_orbit_eV": 0.0}, "structure": {"cell": {"a": 3.999, "b": 4.605, "c": 8.398}, "sites": [["La", "1a", 0, 0, 0], ["La", "1b", 0, 0.5, 0.4807], ["Au", "1c", 0.5, 0, 0.3262], ["Au", "1c", 0.5, 0, 0.6497], ["Au", "1d", 0.5, 0.5, 0.1552], ["Sb", "1d", 0.5, 0.5, 0.8247]], "relaxed_in": "r²SCAN", "starting_structure": "a calculated one from the Materials Project"}, "ground_state": {"method": "r²SCAN", "program": "dft", "energy_above_hull_meV_per_atom": 65, "band_gap_eV": 0.0, "band_gap_with_spin_orbit_eV": 0.0, "magnetic_order": "none"}, "notes_on_the_results": {"notes": ["When HSE06 is made self-consistent with spin–orbit coupling, there is still no gap.", "The remaining notes are on the crystal's structure and ground state.", "Another structure of this formula, one from Alexandria in space group Fmmm, lies 29 meV per atom below the crystal."]}, "run_times": {"this_property": ["HSE06 single point with band energies (6 atoms, 108 k-points, bands at 12 k-points): 28 s on 16 vCPUs (AMD EPYC).", "r²SCAN+SOC single point with band energies (6 atoms, 180 k-points, with a search for the band edges over many further k-points): 16 s on 16 vCPUs (AMD EPYC).", "HSE06+SOC single point with band energies (6 atoms, 108 k-points, bands at 3 k-points): 3.7 min on 16 vCPUs (AMD EPYC).", "Together these used 71 vCPU-minutes."]}}